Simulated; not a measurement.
{"formula": "K2Be2SnF8", "space_group": "R-3m", "property": "electric field gradients and quadrupole couplings", "method": {"name": "r²SCAN", "program": "dft", "known_error": "In our tests on 74 crystals, 83 quadrupole couplings of various elements lay typically 10% from the measured ones, and within 25% four times in five, though small ones can be far off."}, "notes": ["The gradients are for atoms at rest. Vzz is the tensor's principal value of largest size. A coupling is the size of eQVzz/h, for the isotope's tabulated quadrupole moment Q (Stone, IAEA, INDC(NDS)-0833, 2021). A site's number counts its element's sites in the structure's order.", "Spin–orbit coupling is left out, which can move the gradients at and beside Sn. In our tests it moved some heavy elements' by next to nothing, and Bi's in Bi₂Se₃ by over half.", "The remaining notes are on the crystal's structure and ground state.", "The gap of a halide in r²SCAN is typically 25 to 35% too narrow, by our tests."], "structure": {"cell": {"a": 5.384, "c": 20.339}, "sites": [["K", "6c", 0, 0, 0.2018], ["Be", "6c", 0, 0, 0.401], ["Sn", "3a", 0, 0, 0], ["F", "6c", 0, 0, 0.3259], ["F", "18h", 0.1574, 0.8426, 0.5733]], "relaxed_in": "r²SCAN", "starting_structure": "a calculated one, made by putting other elements into a structure from the Materials Project or the Crystallography Open Database and relaxing it with the learned potential PET-OMat"}, "values": {"sites": {"K": {"Vzz_1e21_V_per_m2": -1.97, "asymmetry": 0.0, "Vzz_axis": "along c (towards a neighbouring F)", "isotope": "39K", "quadrupole_coupling_size_MHz": 2.87, "highest_NQR_line_MHz": 1.43}, "Be": {"Vzz_1e21_V_per_m2": -0.105, "asymmetry": 0.0, "isotope": "9Be", "quadrupole_coupling_size_MHz": 0.135, "highest_NQR_line_MHz": 0.067}, "Sn": {"Vzz_1e21_V_per_m2": -6.78, "asymmetry": 0.0}, "F1": {"Vzz_1e21_V_per_m2": 4.24, "asymmetry": 0.0}, "F2": {"Vzz_1e21_V_per_m2": 4.31, "asymmetry": 0.69}}}, "ground_state": {"method": "r²SCAN", "program": "dft", "energy_above_hull_meV_per_atom": 19, "magnetic_order": "none"}, "run_times": {"this_property": ["r²SCAN single point with electric field gradients (13 atoms, 245 k-points): 12 s on 4 vCPUs (Intel Xeon)."]}}